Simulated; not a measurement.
{"formula": "CuTaS3", "space_group": "P2_1/m", "property": "band gap under pressure", "method": {"name": "r²SCAN+rVV10, from cells of slightly less and more volume with the shape and atoms relaxed, at 0 K", "program": "dft", "known_error": "In our tests of r²SCAN on nine mostly stiff crystals without moments, the gap's dE/d ln V was on average 1.0 eV from the measured one and its dE/dP 7 meV per GPa, though a soft crystal's error per GPa can be many times that."}, "notes": ["Its molecules, chains or layers are only weakly bound to one another, so the modulus, and any slope per GPa, is rough.", "The slopes leave out spin–orbit coupling, which can change them.", "The remaining notes are on the crystal's structure and ground state.", "r²SCAN+rVV10 puts Cu's and Ag's filled d levels too high, so such a compound's gap is typically 0.6 to 1.1 eV too narrow, and can close."], "caution": "Some of these results are doubtful; see the notes after them.", "values": {"gap_slope_with_pressure_meV_per_GPa": -39.5, "gap_slope_with_log_volume_eV": 1.27, "least_direct_gap_slope_with_log_volume_eV": 0.69, "hydrostatic_bulk_modulus_GPa": 32.2}, "structure": {"cell": {"a": 5.95, "b": 3.463, "c": 9.872, "beta": 81.16}, "sites": [["Cu", "2e", 0.1353, 0.25, 0.249], ["Ta", "2e", 0.5117, 0.25, 0.6928], ["S", "2e", 0.2744, 0.25, 0.4531], ["S", "2e", 0.7664, 0.25, 0.232], ["S", "2e", 0.6952, 0.25, 0.8771]], "relaxed_in": "r²SCAN+rVV10", "starting_structure": "a calculated one from the Alexandria database"}, "ground_state": {"method": "r²SCAN+rVV10", "program": "dft", "energy_above_hull_meV_per_atom": 59, "band_gap_eV": 0.33, "band_gap_with_spin_orbit_eV": 0.34, "magnetic_order": "none"}, "notes_on_the_results": {"notes": ["With 1% less and more volume (steps of 0.01 in ln V), and the shape and atoms relaxed, the pressure changes by +0.34 and −0.30 GPa, which is a bulk modulus of 32.2 GPa. Each 1% of volume changes a by 0.20%, b by 0.07% and c by 0.64%, and the angles too.", "The r²SCAN+rVV10 gap changes by −13 meV when squeezed and by +12 meV when stretched, so dE/d ln V is 1.27 eV and dE/dP is −39.5 meV per GPa.", "The least direct gap changes by −7 meV when squeezed and by +7 meV when stretched, so its dE/d ln V is 0.69 eV and its dE/dP is −21.5 meV per GPa.", "A slope of under 1 eV in the volume is within the method's error, so even its sign is unsure.", "The remaining notes are on the crystal's structure and ground state.", "The crystal's relaxation moved far from the starting structure.", "The crystal lies 59 meV per atom above another structure of this formula, a measured one (COD 1539850) in space group Pnma."]}, "run_times": {"this_property": ["r²SCAN+rVV10 relaxation in a fixed cell, 9 runs (10 atoms, 180 k-points): from 6 s (1 step) to 54 s (6 steps) on 16 vCPUs, summing to 3.1 min.", "r²SCAN+rVV10 single point with band energies, 3 runs (10 atoms, 126 k-points, bands at 57 k-points): 8 to 14 s each on 16 vCPUs (Intel Xeon), summing to 34 s.", "Together these used 59 vCPU-minutes."]}}